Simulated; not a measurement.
{"formula": "Cs4Ge(P2Se6)2", "space_group": "Pca2_1", "property": "relaxed structure and ground state", "method": {"name": "PBEsol", "program": "dft", "in_general": "The crystal is relaxed with density functional theory in a plane-wave PAW code, using PBEsol, a GGA functional, with spin. DFT starts from a learned potential's guess (PET-MAD or PET-OMat) where that lies near the starting structure, and from the starting structure too where the guess goes far. A few collinear magnetic orders are tried wherever a moment survives, and the relaxation keeps the starting symmetry unless such an order lowers it. All this is at 0 K, for perfectly ordered crystals, without zero-point energy, spin–orbit coupling, a Hubbard U or long-range dispersion forces."}, "values": {"volume_Å3_per_atom": 31.83, "density_g_per_cm3": 4.16, "formation_energy_eV_per_atom": -0.562, "band_gap_eV": 1.38, "least_direct_gap_eV": 1.4, "magnetic_order": "none"}, "structure": {"cell": {"a": 14.713, "b": 7.415, "c": 24.51}, "sites": [["Cs", "4a", 0.0405, 0.2237, 0], ["Cs", "4a", 0.1217, 0.3016, 0.3943], ["Cs", "4a", 0.166, 0.7052, 0.1243], ["Cs", "4a", 0.1851, 0.6962, 0.767], ["Ge", "4a", 0.0792, 0.1519, 0.6908], ["P", "4a", 0.0411, 0.7506, 0.303], ["P", "4a", 0.1008, 0.1995, 0.8375], ["P", "4a", 0.1039, 0.3503, 0.5595], ["P", "4a", 0.2031, 0.1212, 0.5759], ["Se", "4a", 0.0128, 0.7443, 0.0151], ["Se", "4a", 0.0491, 0.9718, 0.2371], ["Se", "4a", 0.0487, 0.4933, 0.2621], ["Se", "4a", 0.063, 0.4382, 0.6467], ["Se", "4a", 0.1078, 0.9258, 0.624], ["Se", "4a", 0.1028, 0.9464, 0.8792], ["Se", "4a", 0.1358, 0.4377, 0.8827], ["Se", "4a", 0.1371, 0.8064, 0.366], ["Se", "4a", 0.193, 0.21, 0.1318], ["Se", "4a", 0.1773, 0.5744, 0.5249], ["Se", "4a", 0.1924, 0.1969, 0.7593], ["Se", "4a", 0.2404, 1.001, 0.5001]], "relaxed_in": "PBEsol", "starting_structure": "a measured one from the Crystallography Open Database", "before_relaxation": {"space_group": "Pca2_1", "cell": {"a": 14.327, "b": 7.62, "c": 24.63}, "sites": [["Cs", "4a", 0.0363, 0.2344, 0], ["Cs", "4a", 0.1244, 0.2697, 0.3919], ["Cs", "4a", 0.1746, 0.6824, 0.1248], ["Cs", "4a", 0.1786, 0.7171, 0.7658], ["Ge", "4a", 0.0769, 0.171, 0.6918], ["P", "4a", 0.0463, 0.7279, 0.3031], ["P", "4a", 0.0986, 0.227, 0.8364], ["P", "4a", 0.107, 0.3333, 0.557], ["P", "4a", 0.2048, 0.1121, 0.5775], ["Se", "4a", 0.016, 0.7567, 0.0166], ["Se", "4a", 0.0549, 0.942, 0.2383], ["Se", "4a", 0.0585, 0.4813, 0.2611], ["Se", "4a", 0.0685, 0.4373, 0.6419], ["Se", "4a", 0.1035, 0.9426, 0.6289], ["Se", "4a", 0.1048, 0.9812, 0.8769], ["Se", "4a", 0.1333, 0.4567, 0.8819], ["Se", "4a", 0.1405, 0.7816, 0.3674], ["Se", "4a", 0.1859, 0.1972, 0.1306], ["Se", "4a", 0.1874, 0.5293, 0.5173], ["Se", "4a", 0.1914, 0.2223, 0.7592], ["Se", "4a", 0.2369, 0.982, 0.5041]]}}, "measured": ["The calculation began from the structure of COD 4119043 (Morris et al., Journal of the American Chemical Society, 2012, doi:10.1021/ja309386e)."], "notes_on_the_results": {"notes": ["Relaxed Cs₄Ge(P₂Se₆)₂: space group Pca2_1, 84 atoms in the primitive cell, 31.83 Å³ per atom, 4.16 g/cm³", "Neighbours: Cs1 has 9 Se at 3.57 to 4.20 Å [1 more Se at 4.46 Å]. Cs2 has 10 Se at 3.58 to 4.36 Å [1 more Se at 4.69 Å]. Cs3 has 9 Se at 3.49 to 4.10 Å and 1 Ge at 4.10 Å [1 more Se at 4.48 Å]. Cs4 has 10 Se at 3.50 to 4.30 Å, 1 Cs at 4.13 Å and 1 Ge at 4.16 Å [1 more Se at 4.47 Å]. Ge has 4 Se (1 at 2.38 and 3 at 2.39 Å) [GeSe₄ tetrahedron, angles 101 to 118°]. P1, P2, P3 and P4 have 3 Se at 2.13 to 2.34 Å and 1 P at 2.28 Å. Se1 and Se8 have 1 P at 2.13 to 2.15 Å and 4 Cs at 3.51 to 4.20 Å. Se2 has 1 P at 2.30 Å, 1 Ge at 2.39 Å (P–Se–Ge 91°) and 2 Cs at 3.81 and 4.30 Å. Se3 has 1 P at 2.16 Å and 4 Cs at 3.70 to 4.20 Å. Se4 has 1 P at 2.31 Å, 1 Ge at 2.39 Å (P–Se–Ge 98°) and 2 Cs at 3.58 and 3.95 Å. Se5 has 1 P at 2.33 Å, 1 Ge at 2.38 Å (P–Se–Ge 91°) and 3 Cs (1 at 3.71, 1 at 3.90 and 1 at 4.06 Å). Se6, Se9, Se10 and Se12 have 1 P at 2.13 to 2.16 Å and 3 Cs at 3.49 to 4.00 Å. Se7 has 1 P at 2.15 Å and 4 Cs (3 at 3.50 to 3.72 and 1 at 4.26 Å). Se11 has 1 P at 2.34 Å, 1 Ge at 2.39 Å (P–Se–Ge 100°) and 3 Cs (1 at 3.71, 1 at 3.72 and 1 at 4.36 Å). The shortest Cs–P distance is 3.82 Å.", "DFT ends in this structure from a learned potential's guess, which lay near the starting structure.", "Formation energy: −0.562 eV per atom, from bcc Cs (space group Im-3m), Ge (space group Fd-3m), black P (space group Cmce; measured enthalpies usually start from red P or else from white P, which lies higher) and trigonal Se (space group P3_121).", "Magnetism: no moments survive from a start with parallel spins.", "Band gap (PBEsol): 1.38 eV, indirect, from Γ to a point near k = (0, 0.13, 0). At their nearest, the two edges' k-points lie 0.11 Å⁻¹ apart. The least direct gap is 1.40 eV, at Γ. Here k is in the reciprocal axes of the conventional cell."]}, "run_times": {"this_calculation": ["The learned potential PET-MAD, first guess at the structure, which DFT may not use (84 atoms): 18 s on 4 vCPUs (Intel Xeon).", "PBEsol single point, 2 runs (84 atoms): 87 s (16 k-points) and 2.2 min (6 k-points, spin-polarised) on 16 vCPUs (Intel Xeon).", "PBEsol relaxation (84 atoms, 6 k-points, 10 steps): 4.4 min on 16 vCPUs (Intel Xeon).", "PBEsol single point with band energies, 2 runs (84 atoms, 6 k-points): 3.7 min (bands at 15 k-points) and 7.6 min (bands at 49 k-points) on 16 vCPUs (Intel Xeon).", "Together these used 5.2 vCPU-hours."]}}